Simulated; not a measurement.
{"formula": "FeNbSe3", "space_group": "P2_1/m", "property": "plasma frequency and Fermi velocity", "method": {"name": "r²SCAN+rVV10", "program": "The DFT code and BoltzTraP2 26.3.1", "known_error": "In our tests on 28 metals, its plasma frequencies missed the measured ones by 13% in the median and were mostly too high, most of all in the magnets Fe and FeSn, at 1.7 and 2.6 times the measured."}, "notes": ["BoltzTraP2 interpolated the bands from 7416 irreducible k-points. The sums over the Fermi surface are at 300 K, without spin–orbit coupling. The plasma frequency is Drude's, unscreened. All electrons are taken to have one mean free path λ, which isn't calculated. Correlations that make electrons heavier are left out.", "These are the figures of the magnetic order that is given, and can change much with that order.", "The remaining notes are on the crystal's structure and ground state.", "r²SCAN+rVV10 can give a metal moments that are too large, or that the real one lacks, and can choose the wrong order."], "caution": "Some of these results are doubtful; see the notes after them.", "structure": {"cell": {"a": 6.983, "b": 3.519, "c": 9.914, "beta": 115.68}, "sites": [["Fe", "2e", 0.042, 0.25, 0.4057], ["Nb", "2e", 0.9627, 0.25, 0.8142], ["Se", "2e", 0.22, 0.25, 0.6778], ["Se", "2e", 0.3219, 0.25, 0.3345], ["Se", "2e", 0.7746, 0.25, 0.9981]], "relaxed_in": "r²SCAN+rVV10", "starting_structure": "a calculated one, made by putting other elements into a structure from the Materials Project or the Crystallography Open Database and relaxing it with the learned potential PET-OMat"}, "values": {"plasma_frequency_eV": 0.87, "rms_fermi_velocity_1e5_m_per_s": 2.03, "resistivity_times_mean_free_path_1e-16_ohm_m2": 160, "lowest_plasma_frequency_eV": 0.3, "highest_plasma_frequency_eV": 1.43, "resistivity_times_mean_free_path_along_best_axis_1e-16_ohm_m2": 64.5, "resistivity_times_mean_free_path_along_worst_axis_1e-16_ohm_m2": 702}, "ground_state": {"method": "r²SCAN+rVV10", "program": "dft", "energy_above_hull_meV_per_atom": 35, "magnetic_order": "antiferromagnetic"}, "notes_on_the_results": {"notes": ["The plasma frequency is 1.43 eV along b, 0.35 at 5° from [10−1] and 0.30 at 21° from the normal to the bc plane, with a root mean square of 0.87. On their own k-mesh, these sums have 0.15 states per eV and atom at the Fermi level.", "The resistivity times λ is 64.5 × 10⁻¹⁶ Ω m² along b, 561 at 2° from [10−1] and 702 at 24° from the normal to the bc plane, with a harmonic mean of 160.", "These figures aren't quite converged: between the two densest k-meshes that were used, the lowest, the middle and the highest plasma frequency differ by 0.00, 0.01 and 0.07 eV, and their root mean square by 5%.", "Its free electrons move almost only along one direction. Such a metal often opens a gap by a Peierls distortion, which needs a larger cell or less symmetry than the relaxation allows.", "In this method it has few carriers, whose number rests on a slight overlap of the bands, so these figures are only rough.", "The remaining notes are on the crystal's structure and ground state.", "The ground state's bands, in r²SCAN+rVV10, touch or overlap only slightly, and that functional can close a real gap."]}, "run_times": {"this_property": ["r²SCAN+rVV10 single point with band energies, 36 runs (20 atoms, 224 k-points, spin-polarised): from 63 s (bands at 52 k-points) to 2.6 min (bands at 320 k-points) on 16 vCPUs (AMD EPYC), summing to 76 min.", "BoltzTraP2, band interpolation and Boltzmann transport, 5 runs (20 atoms, 20 bands): from 3 s (52 irreducible k-points) to 61 s (2,670 irreducible k-points) on 4 vCPUs (AMD EPYC), summing to 83 s.", "BoltzTraP2, band interpolation and Boltzmann transport (20 atoms, 20 bands, 7,416 irreducible k-points): 3.4 min on 32 vCPUs (AMD EPYC).", "Together these used 22 vCPU-hours."]}}